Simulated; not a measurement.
{"formula": "PdTi2S4", "space_group": "Fd-3m", "property": "orbital make-up of the electronic states", "method": {"name": "r²SCAN, with Löwdin's projections of the states", "program": "our DFT code", "known_error": "In our tests on 61 crystals, our DFT code and VASP agreed within 0.05 eV on a centre and 1 point on a share nine times in ten, but another choice of orbitals often changes a share by 10 to 60% of itself, and typically moves a centre by 0.1 eV, or by 0.3 for an early metal's d and 0.7 for a metal's p."}, "notes": ["Our DFT code projects the states on free atoms' orbitals, made orthogonal by Löwdin's method, and our own script averages over energy, so counts and shares are approximate.", "A shell's centre is the mean energy of the middle 80% of its filled states, over all its element's atoms, and its marks are the means around their 10% and 90% points. Its count includes its share of the bonds, so a formally empty shell has one too.", "Energies are from the Fermi level, and states are counted down to −12 eV, or −17 for Ti 3d and S 3p. A shell may have gaps between its marks, so its centre is a mean and needn't be a level. Weight in a distant band can pull a mark far out, and the centre too.", "Densities of states are of both spins, and are converged to about 5%, except beside narrow peaks and in dips. Those at the Fermi level are averaged over about 0.1 eV, so beside a steep edge they take in its tail.", "The rest of the states lies in shells that aren't named, such as most elements' outer s, or in no orbital, as between the atoms. Most metals' empty p shells aren't projected on, so their neighbours' counts and shares take in part of that weight."], "caution": "The crystal's structure or ground state is in some doubt; see the notes after the results.", "structure": {"origin_choice": 2, "cell": {"a": 10.109}, "sites": [["Pd", "8a", 0.125, 0.125, 0.125], ["Ti", "16d", 0.5, 0.5, 0.5], ["S", "32e", 0.2582, 0.2582, 0.2582]], "relaxed_in": "r²SCAN", "starting_structure": "a calculated one from the Alexandria database"}, "values": {"filled_shells": {"Pd 4d": {"electrons_per_atom": 9.1, "centre_eV": -2.45, "lower_mark_eV": -5.0, "upper_mark_eV": -0.7}, "Ti 3d": {"electrons_per_atom": 2.6, "centre_eV": -3.2, "lower_mark_eV": null, "upper_mark_eV": -0.6}, "S 3p": {"electrons_per_atom": 4.6, "centre_eV": -4.04, "lower_mark_eV": -5.7, "upper_mark_eV": -1.6}}, "states_at_the_fermi_level_per_eV_per_atom": 0.22, "mean_states_per_eV_per_atom_in_ranges_from_the_fermi_level": {"−1.5 to 0 eV": 0.62, "−0.3 to 0 eV": 0.34, "0 to 0.3 eV": 0.29, "0 to 1.5 eV": 0.94}, "shares_at_the_fermi_level_percent": {"Ti 3d": 58, "S 3p": 20, "Pd 4d": 18, "the rest": 5}, "states_at_the_fermi_level_per_eV_per_atom_of_its_element": {"Pd 4d": 0.27, "Ti 3d": 0.44, "S 3p": 0.077}}, "ground_state": {"method": "r²SCAN", "program": "our DFT code", "energy_above_hull_meV_per_atom": 28, "magnetic_order": "none"}, "notes_on_the_results": {"notes": ["Part of Ti 3d lies far down, among the s bands, which pull its lower mark down to −8.1 eV, so that isn't given as a value.", "Within 1.5 eV of the Fermi level the density of states, per eV and atom and averaged over about 0.1 eV, is highest (2.47) at +1.30 eV. Within 1.5 eV of the Fermi level it is lowest (0.17) at +0.05 eV.", "The remaining notes are on the crystal's structure and ground state.", "Another structure of this formula, one built by analogy with a form of NiTi₂S₄, in space group C2/m, lies 21 meV per atom below the crystal."]}, "run_times": {"this_property": ["Our DFT code, r²SCAN single point with density of states (14 atoms, 6×6×6 k-mesh, 11×11×11 k-mesh for the density of states): 8 s on 16 vCPUs (AMD EPYC)."]}}